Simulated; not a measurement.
{"formula": "MoS2", "space_group": "P6_3/mmc", "property": "a dopant's or impurity's charge states, levels and formation energy", "of": {"defect": "C on Mo's site"}, "series": ["Guests on Mo's site in MoS2 (P6_3/mmc)", "C on Mo's site in different crystals"], "results": {"r²SCAN+rVV10": {"method": {"name": "r²SCAN+rVV10 supercell at one k-point, searched from several starting structures in PBEsol, corrected for its size, and set against HSE06's band edges, with the energies of the states that are stable or nearly so from a larger supercell of 114 atoms at four k-points", "program": "VASP 6.6.1 for the supercells and the alignment of the band edges, and our DFT code for the host's permittivities, gap in HSE06 and competing phases, with our own scripts for the search, the relaxations and the size correction", "known_error": "As it's run here, against 16 measured levels of s and p elements on a site (12 in Si or Ge), this method was 0.09 eV off on average, or 7% of the gap (34% at worst), where guessing mid-gap is 31% off. That passed our mark. It gave no value for 2 more. The tests of the method as it's run here weren't blind: the calculation, and our rules for which values count, were refined after results on those cases had been seen, though nothing was fitted to them. Formation energies were checked only for 8 interstitial 3d metals in Si, and were 0.43 eV (16%) from measured ones on average, and mostly too low.", "formation_energies": "They are VASP's, all raised by 0.04 eV, which is our DFT code's difference from it on single points at a charge of −1, each with its own elements. That is because VASP's PAW files here are lighter."}, "values": {"host_band_gap_in_HSE06_eV": 1.48, "stable_charges": [0, -1, -2], "transition_levels": [{"charges": "0/-1", "above_valence_band_eV": 0.54, "below_conduction_band_eV": 0.94}, {"charges": "-1/-2", "above_valence_band_eV": 1.03, "below_conduction_band_eV": 0.45}], "formation_energy_with_fermi_level_at_valence_band_top_eV": {"+2": 5.68, "+1": 4.91, "0": 4.88, "-1": 5.42, "-2": 6.45, "-3": 8.09}, "formation_energy_with_fermi_level_in_mid_gap_eV": 4.68, "growth_for_these_energies": {"favours_the_defect": "most", "chemical_potentials_from_elements_at_0_K_eV": {"C": 0.0, "Mo": -2.97}, "in_equilibrium_with": ["elemental C", "elemental S"]}, "unpaired_electrons": {"0": null, "-1": 1, "-2": 0}, "capture_of_a_carrier": {"check_of_the_relaxation_energy": {"method": "r²SCAN+rVV10 in VASP, on its own structures, corrected for each cell's size", "in_the_first_supercell_at_one_k_point_eV": 0.07, "in_114_atoms_with_four_k_points_eV": 0.07}, "charge_before": 0, "captures": "electron", "zero_phonon_line_eV": 0.94, "relaxation_energy_eV": 0.07, "mean_phonon_energy_meV": null, "huang_rhys_factor": null, "classical_barrier_to_nonradiative_capture_eV": null, "emission_peak_if_radiative_eV": 0.87, "emission_width_at_300_K_eV": 0.14}}, "bader_charges": {"method": "Bader's partition of r²SCAN+rVV10's density in our DFT code, on VASP's structures and spins, in units of e. They are usually much smaller than formal charges.", "by_the_cell's_charge": {"0": {"guest": -0.28, "atom_that_it_replaces": 1.32, "nearest_neighbours": [{"element": "S", "count": 4, "mean_charge": -0.27, "in_the_perfect_crystal": -0.66}]}, "−1": {"guest": -0.27, "atom_that_it_replaces": 1.32, "nearest_neighbours": [{"element": "S", "count": 4, "mean_charge": -0.3, "in_the_perfect_crystal": -0.66}]}, "−2": {"guest": -0.27, "atom_that_it_replaces": 1.32, "nearest_neighbours": [{"element": "S", "count": 4, "mean_charge": -0.33, "in_the_perfect_crystal": -0.66}]}}}, "second_code": {"method": "Our DFT code repeated the stable states in r²SCAN+rVV10 as single points on VASP's structures and spins, with its own PAW files and its own energies of the elements. It then searched each for a lower electronic state, with the spin free and the atoms held. The structures, the band edges, any change in a larger supercell and any hydrogen-like estimate are taken from the first calculation, so those aren't checked.", "levels_above_valence_band": {"(0/−1)": {"VASP_eV": 0.54, "dft_eV": 0.53, "difference_as_percent_of_the_gap": -0.5}, "(−1/−2)": {"VASP_eV": 1.03, "dft_eV": 1.01, "difference_as_percent_of_the_gap": -1.3}}, "formation_energy_from_the_elements_in_mid_gap": {"VASP_eV": 7.62, "dft_eV": 7.66, "difference_as_percent": 0.5}, "search_by_charge": {"0": "It found no state more than 0.05 eV lower.", "−1": "It found no state more than 0.05 eV lower.", "−2": "It found no state more than 0.05 eV lower."}}, "g0w0": {"method": "Our DFT code ran G₀W₀ from r²SCAN, without spin–orbit coupling, on the host's own cell, with a k-mesh of 5×5×2, and on the defect's closed shells, with the supercell's 54 sites and one k-point. A closed shell's quasiparticle gives the level with the atoms held, and our own code corrects that for the cell's size, taking its charge as a point. It also adds the change that treating the layers as dielectric slabs makes to r²SCAN+rVV10's level in that cell. VASP's energy of the relaxation that follows is added where an electron leaves, and subtracted where one arrives. A level that takes several electrons at once is the mean of its steps. These levels weren't converged in the cell's size or checked against measurements, and a d or f level can depend strongly on the functional from which G₀W₀ starts.", "host's_gap_eV": 1.41, "levels": {"(0/−1)": {"r²SCAN+rVV10's_level_as_percent_of_HSE06's_gap": 36, "G₀W₀'s_level_above_its_valence_band_eV": 0.45, "as_percent_of_its_gap": 32, "steps": [{"from_charge": 0, "to_charge": -1, "G₀W₀'s_level_with_the_atoms_held_eV": 0.52, "r²SCAN+rVV10's_relaxation_energy_eV": 0.07}]}, "(−1/−2)": {"r²SCAN+rVV10's_level_as_percent_of_HSE06's_gap": 69, "G₀W₀'s_level_above_its_valence_band_eV": 1.05, "as_percent_of_its_gap": 75, "steps": [{"from_charge": -2, "to_charge": -1, "G₀W₀'s_level_with_the_atoms_held_eV": 0.95, "r²SCAN+rVV10's_relaxation_energy_eV": 0.09, "change_in_a_larger_supercell_eV": 0.02}]}}}}, "HSE06": {"method": {"name": "HSE06 supercell at one k-point, with the atoms relaxed from where r²SCAN+rVV10 left them after a search in PBEsol, and corrected for its size, with r²SCAN+rVV10's changes of energy in a larger supercell of 114 atoms at four k-points", "program": "Our DFT code, after the semilocal runs in VASP 6.6.1, with our own scripts for the search, the relaxations and the size correction", "known_error": "As it's run here, against 18 measured levels of s and p elements on a site (13 in Si or Ge), this method was 0.08 eV off on average, or 9% of the gap (36% at worst), and mostly too high, where guessing mid-gap is 32% off. That passed our mark. The tests of the method as it's run here weren't blind: the calculation, and our rules for which values count, were refined after results on those cases had been seen, though nothing was fitted to them."}, "values": {"host_band_gap_eV": 1.35, "stable_charges": [0, -1, -2], "transition_levels": [{"charges": "0/-1", "above_valence_band_eV": 0.36, "below_conduction_band_eV": 0.99}, {"charges": "-1/-2", "above_valence_band_eV": 0.87, "below_conduction_band_eV": 0.48}], "capture_of_a_carrier": {"check_of_the_relaxation_energy": {"method": "r²SCAN+rVV10 in VASP, on its own structures, corrected for each cell's size", "in_the_first_supercell_at_one_k_point_eV": 0.08, "in_114_atoms_with_four_k_points_eV": 0.07}, "charge_before": -2, "captures": "hole", "zero_phonon_line_eV": 0.87, "relaxation_energy_eV": 0.08, "mean_phonon_energy_meV": 32, "huang_rhys_factor": 2.6, "classical_barrier_to_nonradiative_capture_eV": 1.84, "emission_peak_if_radiative_eV": 0.78, "emission_width_at_300_K_eV": 0.16}}}, "DD-RSH-CAM": {"method": {"name": "DD-RSH-CAM supercell at one k-point, with the atoms relaxed from where r²SCAN+rVV10 left them after a search in PBEsol, and corrected for its size, with r²SCAN+rVV10's changes of energy in a larger supercell of 114 atoms at four k-points", "program": "Our DFT code, after the semilocal runs in VASP 6.6.1, with our own scripts for the search, the relaxations and the size correction", "known_error": "As it's run here, against 16 measured levels of s and p elements on a site (13 in Si or Ge), this method was 0.10 eV off on average, or 10% of the gap (42% at worst), and mostly too high, where guessing mid-gap is 31% off. That passed our mark. It gave no value for 2 more. The tests of the method as it's run here weren't blind: the calculation, and our rules for which values count, were refined after results on those cases had been seen, though nothing was fitted to them."}, "values": {"host_band_gap_eV": 1.38, "stable_charges": [0, -1, -2], "transition_levels": [{"charges": "0/-1", "above_valence_band_eV": 0.38, "below_conduction_band_eV": 1.0}, {"charges": "-1/-2", "above_valence_band_eV": 0.88, "below_conduction_band_eV": 0.49}], "capture_of_a_carrier": {"check_of_the_relaxation_energy": {"method": "r²SCAN+rVV10 in VASP, on its own structures, corrected for each cell's size", "in_the_first_supercell_at_one_k_point_eV": 0.08, "in_114_atoms_with_four_k_points_eV": 0.07}, "charge_before": -2, "captures": "hole", "zero_phonon_line_eV": 0.88, "relaxation_energy_eV": 0.08, "mean_phonon_energy_meV": null, "huang_rhys_factor": null, "classical_barrier_to_nonradiative_capture_eV": null, "emission_peak_if_radiative_eV": 0.81, "emission_width_at_300_K_eV": 0.15}}}}, "agreement": "The functionals r²SCAN+rVV10, HSE06 and DD-RSH-CAM agree that this defect can turn negative (an acceptor level), and that it is stable at a charge of 0, −1 and −2. A level counts here however deep it is, and needn't dope the crystal. Of the levels that can be compared, (0/−1) differs most: r²SCAN+rVV10, HSE06 and DD-RSH-CAM put it 36%, 27% and 28% of the way up their gaps, and differ by 9% of the gap. These results aren't independent: the hybrids start from r²SCAN+rVV10's structures and spins, or from each other's, and try no other charge, and r²SCAN+rVV10 takes HSE06's band edges.", "formation_energy_from_the_elements_in_mid_gap": {"about": "The guest comes from its element at 0 K, and any atom that it replaces returns to its own, so no compound limits their chemical potentials. The Fermi level is in the middle of HSE06's gap, and each method has its own lowest charge there. The elements have r²SCAN's structures and magnetic orders in each method, but for weak moments and moves worth under 0.05 eV, and any change that r²SCAN found in a larger supercell is added in each. Unless it's noted otherwise, the r²SCAN and rev-vdW-DF2 values are VASP's, shifted by our DFT code's difference from it on single points in r²SCAN. The HSE06 value comes from the same code and supercells as its levels, with no dispersion forces. The rev-vdW-DF2 value comes from single points in VASP on r²SCAN's structures and spins, at each charge within 0.5 eV of the lowest in r²SCAN. HSE06's and rev-vdW-DF2's formation energies haven't been checked against measurements. HSE06's value rests on elemental Mo, and a hybrid is poorly suited to a metal with partly filled d bands.", "r²SCAN+rVV10": {"program": "VASP, shifted towards our DFT code", "charge": -1, "energy_eV": 7.66}, "HSE06": {"program": "our DFT code", "charge": -1, "energy_eV": 7.7, "by_charge_with_fermi_level_at_valence_band_top_eV": {"0": 8.01, "−1": 8.37, "−2": 9.24}}, "rev-vdW-DF2": {"program": "VASP, shifted towards our DFT code", "charge": -1, "energy_eV": 7.3}, "agreement": {"on_the_sign": "they agree", "spread_eV": 0.4, "spread_as_percent_of_the_mean_size": 5}}, "explaining_quantities": {"about": "These are for the first supercell, and the charges that came out stable, except those whose energy is only an estimate. Each functional relaxes from the last one's structure, and stops once it's predicted to gain under 8 meV more (16 in r²SCAN, after its first step), so distances may be a few hundredths of an Å off its own minimum, or still the last one's. One k-point can split bonds that should be equal, by as much as 6% for a soft centre in a narrow gap, and so a splitting of that size doesn't show a real distortion. A guest's move off its site may be false too. Orbitals are Kohn–Sham ones at the supercell's one k-point, which misses the band edges, and count from that functional's own valence-band top with no correction for the cell's charge, so they aren't transition levels. The nearest atoms needn't all be bonded.", "host_band_edges_on_r²SCAN+rVV10's_structure_with_the_mean_potentials_aligned": {"r²SCAN+rVV10": {"valence_band_top_eV": 0.0, "conduction_band_bottom_eV": 1.02}, "HSE06": {"valence_band_top_eV": -0.29, "conduction_band_bottom_eV": 1.19}}, "host_static_permittivity_in_r²SCAN_principal_values": [5.8, 14.8, 14.8], "r²SCAN+rVV10": {"moments_and_shares": "within VASP's atomic spheres", "nearest_atoms_of_the_replaced_atom_Å": {"S": [2.4, 2.4, 2.4, 2.4, 2.4, 2.41]}, "by_charge": {"0": {"is_settled": false, "no_atom_moved_in_this_functional": true, "nearest_atoms_Å": {"S": [1.84, 1.84, 1.86, 1.86], "Mo": [3.06, 3.07]}, "guest_off_its_site_Å": 0.87, "largest_move_of_a_host_atom_Å": 1.08, "the_cell's_moment_μB": 0, "highest_filled_orbital": {"eV": -0.18, "percent_on_the_guest": 0}, "lowest_empty_orbital": {"eV": 0.25, "percent_on_the_guest": 1}}, "-1": {"no_atom_moved_in_this_functional": true, "nearest_atoms_Å": {"S": [1.83, 1.85, 1.86, 1.88], "Mo": [3.03, 3.04]}, "guest_off_its_site_Å": 0.81, "largest_move_of_a_host_atom_Å": 0.97, "the_cell's_moment_μB": 1, "moment_on_the_guest_μB": 0.01, "highest_filled_orbital": {"eV": 0.29, "percent_on_the_guest": 1}, "lowest_empty_orbital": {"eV": 0.66, "percent_on_the_guest": 1}}, "-2": {"no_atom_moved_in_this_functional": true, "nearest_atoms_Å": {"S": [1.83, 1.85, 1.86, 1.89], "Mo": [3.01, 3.01]}, "guest_off_its_site_Å": 0.78, "largest_move_of_a_host_atom_Å": 0.89, "the_cell's_moment_μB": 0, "highest_filled_orbital": {"eV": 0.69, "percent_on_the_guest": 1}, "lowest_empty_orbital": {"eV": 1.16, "percent_on_the_guest": 0}}}}, "HSE06": {"moments_and_shares": "Hirshfeld's and Voronoi's, in our DFT code", "nearest_atoms_of_the_replaced_atom_Å": {"S": [2.39, 2.39, 2.39, 2.39, 2.39, 2.39]}, "by_charge": {"0": {"nearest_atoms_Å": {"S": [1.83, 1.84, 1.84, 1.85], "Mo": [3.06, 3.07]}, "guest_off_its_site_Å": 0.87, "largest_move_of_a_host_atom_Å": 1.08, "the_cell's_moment_μB": 0, "highest_filled_orbital": {"eV": -0.33, "percent_on_the_guest": 1}, "lowest_empty_orbital": {"eV": 0.61, "percent_on_the_guest": 1}}, "-1": {"nearest_atoms_Å": {"S": [1.82, 1.84, 1.85, 1.86], "Mo": [3.03, 3.03]}, "guest_off_its_site_Å": 0.81, "largest_move_of_a_host_atom_Å": 0.96, "the_cell's_moment_μB": 1, "moment_on_the_guest_μB": 0.01, "highest_filled_orbital": {"eV": 0.24, "percent_on_the_guest": 1}, "lowest_empty_orbital": {"eV": 1.12, "percent_on_the_guest": 1}}, "-2": {"nearest_atoms_Å": {"S": [1.82, 1.84, 1.85, 1.87], "Mo": [3.0, 3.01]}, "guest_off_its_site_Å": 0.78, "largest_move_of_a_host_atom_Å": 0.89, "the_cell's_moment_μB": 0, "highest_filled_orbital": {"eV": 0.74, "percent_on_the_guest": 1}, "lowest_empty_orbital": {"eV": 1.5, "percent_on_the_guest": 0}}}}, "DD-RSH-CAM": {"moments_and_shares": "Hirshfeld's and Voronoi's, in our DFT code", "nearest_atoms_of_the_replaced_atom_Å": {"S": [2.39, 2.39, 2.39, 2.39, 2.39, 2.39]}, "by_charge": {"0": {"nearest_atoms_Å": {"S": [1.83, 1.84, 1.84, 1.85], "Mo": [3.06, 3.07]}, "guest_off_its_site_Å": 0.87, "largest_move_of_a_host_atom_Å": 1.08, "the_cell's_moment_μB": 0, "highest_filled_orbital": {"eV": -0.29, "percent_on_the_guest": 1}, "lowest_empty_orbital": {"eV": 0.63, "percent_on_the_guest": 1}}, "-1": {"nearest_atoms_Å": {"S": [1.82, 1.84, 1.85, 1.86], "Mo": [3.03, 3.03]}, "guest_off_its_site_Å": 0.81, "largest_move_of_a_host_atom_Å": 0.96, "the_cell's_moment_μB": 1, "moment_on_the_guest_μB": 0.01, "highest_filled_orbital": {"eV": 0.23, "percent_on_the_guest": 1}, "lowest_empty_orbital": {"eV": 1.11, "percent_on_the_guest": 1}}, "-2": {"nearest_atoms_Å": {"S": [1.82, 1.84, 1.85, 1.87], "Mo": [3.0, 3.01]}, "guest_off_its_site_Å": 0.78, "largest_move_of_a_host_atom_Å": 0.89, "the_cell's_moment_μB": 0, "highest_filled_orbital": {"eV": 0.71, "percent_on_the_guest": 1}, "lowest_empty_orbital": {"eV": 1.52, "percent_on_the_guest": 0}}}}}, "structure": {"host": {"relaxed_in": "r²SCAN+rVV10", "relaxed_by": "our DFT code", "cell": {"a": 3.173, "c": 12.436}, "sites": [["Mo", "2c", "1/3", "2/3", 0.25], ["S", "4f", "1/3", "2/3", 0.6249]], "starting_structure": "a measured one from the Crystallography Open Database"}, "defect_in_r²SCAN+rVV10": {"supercell_vectors_Å": [[9.52, 0.0, 0.0], [4.76, 8.244, 0.0], [0.0, 0.0, 12.436]], "the_16_nearest_atoms_from_the_guest_by_charge_Å": {"0, not settled": [["S", 1.38, -0.83, -0.88], ["S", -1.57, -0.79, -0.53], ["S", 0.72, -0.39, 1.67], ["S", -0.11, 1.77, -0.56], ["Mo", 2.95, 0.15, 0.8], ["Mo", 1.34, -2.65, 0.8], ["S", -1.82, -0.87, 2.46], ["S", -0.15, 2.03, 2.46], ["Mo", 1.46, 2.89, 0.9], ["Mo", -1.76, -2.73, 0.9], ["Mo", -1.72, 2.87, 0.97], ["Mo", -3.36, 0.05, 0.97], ["S", 3.04, 1.98, -0.68], ["S", -0.19, -3.63, -0.69], ["S", -3.27, 1.9, -0.57], ["S", -0.19, 0.13, -3.83]], "-1": [["S", -0.01, 1.58, -0.93], ["S", -1.45, -1.01, -0.55], ["S", 1.45, -1.02, -0.56], ["S", 0.01, 0.87, 1.67], ["Mo", 1.6, 2.47, 0.73], ["Mo", -1.61, 2.47, 0.73], ["S", -1.69, -1.21, 2.44], ["S", 1.7, -1.22, 2.44], ["Mo", 3.23, -0.23, 0.85], ["Mo", -3.23, -0.21, 0.86], ["Mo", 1.63, -2.99, 0.9], ["Mo", -1.63, -3.0, 0.9], ["S", 3.23, 1.59, -0.74], ["S", -3.22, 1.6, -0.74], ["S", 0.01, -3.84, -0.65], ["S", -0.02, -0.26, -3.9]], "-2": [["S", -0.01, 1.56, -0.96], ["S", -1.42, -1.05, -0.55], ["S", 1.42, -1.06, -0.56], ["S", 0.01, 0.89, 1.66], ["Mo", 1.59, 2.45, 0.68], ["Mo", -1.59, 2.46, 0.68], ["S", 1.71, -1.26, 2.42], ["S", -1.7, -1.27, 2.42], ["Mo", 3.22, -0.28, 0.82], ["Mo", -3.22, -0.26, 0.82], ["Mo", 1.61, -3.04, 0.84], ["Mo", -1.61, -3.05, 0.83], ["S", -3.21, 1.55, -0.78], ["S", 3.21, 1.54, -0.78], ["S", -0.02, -0.3, -3.95], ["S", 0.01, -3.91, -0.73]]}}}, "notes": {"on all the methods": ["Charges from +2 to −4 were calculated, in a supercell of 54 atoms whose images lie 9.5 Å apart. There, at one mean-value k-point, away from Γ, VASP relaxed 117 defect structures with PBEsol, and then, with r²SCAN+rVV10, the best at each charge that the defect held. A relaxation stops, often at its first step in the second functional, once it is predicted to gain under 4 meV more in the first or 8 meV in the second (16 after its first step), and that gain is counted. One that runs out of steps may have up to 50 meV left. The size correction (after Kumagai and Oba) uses a static permittivity of 5.8 to 14.8 by axis. That correction takes the crystal as uniform, and served for the search's comparisons of sites, structures and spins in PBEsol and r²SCAN+rVV10, and for relaxation energies. For the formation energies and levels it was then replaced, in each functional and supercell, by a like correction for a Gaussian charge in a stack of dielectric slabs, one for each layer, with 0.7 Å of vacuum between them and the same overall permittivities. That includes a dipole across the nearest gap between layers, whose size was matched to the far atoms' potentials. None of the tests against measurements used the slabs. Of the structures in PBEsol, 60 began from random distortions, at charges of +1, 0, −1, −2 and −3, and eight of these came to no usable end. Where PBEsol left other forms near the best there, the lowest few were relaxed in r²SCAN+rVV10 too. Last, nine in PBEsol began from the best structure of a nearby charge. That stage, with its finds carried to nearby charges, lowered the first supercell's own state by 0.16 eV at 0. Since the first supercell's size can decide between close structures, two more of them, at charges of 0 and −1, were relaxed in r²SCAN+rVV10 in a larger one too. For the charge 0 such a structure lies 0.14 eV (10% of HSE06's gap) below the earlier choice there, and about level with it in the first supercell. It takes that one's place in both cells. A structure that was replaced didn't go on to the hybrids, in which it could be the lower.", "An electron that might trap itself beside it wasn't sought.", "Only the nearest neighbours are listed, so longer bonds may be left out.", "Every value leaves out spin–orbit coupling, which in r²SCAN+rVV10 hardly changes the host's gap.", "The host was relaxed with its symmetry kept. On a coarser k-mesh that both codes took, VASP's gap with the supercell's PAW files differs from our DFT code's in HSE06 by +0.013 eV (+0.9%), and in DD-RSH-CAM by +0.011 eV (+0.7%).", "DD-RSH-CAM's share of exact exchange comes from the electronic permittivity in r²SCAN, and wasn't made self-consistent. Fitted to the screening in the random-phase approximation on r²SCAN's bands, its inverse range is 1.39 Å⁻¹.", "The search can still miss a lower structure. In 91 settled defects of a random sample, twelve further random starting structures at each charge that they held lowered the least energy at some Fermi level by over 0.1 eV in 11, in r²SCAN's first supercell. The median of those falls was 0.4 eV (17% of the gap), and the largest 1.9 eV. Counting unstable charges too, 27 of 424 states fell by over 0.1 eV. This record's values include no such further random structures.", "At a charge of 0, the stage with random starts replaced the search's earlier state, for a gain of under 0.5 eV. That earlier state may not have gone on to any larger supercell or hybrid, where it could be the lower. ", "To scale any error here, 0.1 eV is 6.8% of this crystal's gap in HSE06. The tests and other runs of ours that the methods' notes cite mostly used earlier builds of the programs."], "on r²SCAN+rVV10": ["Aligned by the mean electrostatic potential, HSE06's valence-band top lies 0.29 eV below r²SCAN+rVV10's, and its conduction-band bottom 0.17 eV above r²SCAN+rVV10's, whose gap is 1.02 eV with the supercell's settings. Unless it is said below, a deep level stays put while those edges move, so its depth changes by that edge's shift.", "With r²SCAN+rVV10, VASP also relaxed the states that are stable or nearly so in a larger supercell, of 114 atoms whose images lie 13.8 Å apart, and corrected them likewise. That changed their energies by −0.05 eV at +1, −0.05 eV at 0, −0.05 eV at −1, −0.04 eV at −2 and −0.08 eV at −3. In that cell they and the perfect crystal were last relaxed with four k-points in place of one, which by itself changed their energies by up to 0.01 eV. But at +1 the run with four can't be used, as it didn't finish, moved the far atoms too or brought one of the defect's levels into a band. So the energy there is less sure, and takes that change from the nearest charge that has its own. The results include those changes, while the structures and the relaxation that follows a capture are the first cell's. Any other charge takes the change of the nearest one that was repeated, or of that one's earlier structure where the larger cell chose another. Counting from the valence-band top, and with the structures that the larger cell chose, the first cell alone gave (0/−1) at 0.54 eV; (−1/−2) at 1.01 eV.", "Where one more hole or electron leaves the structure and the other spins much as they were, the number of such carriers that are taken to move with their band edge grows by at most one, and beyond the stable charges it doesn't fall. ", "No positive state was found to be stable in the gap (though the crossing (+1/0) lies only 0.03 eV inside the valence band).", "At a charge of 0, it has 4 S at 1.85 Å, where Mo had 6 S at 2.40 Å (of which 2 S are now 3.18 Å away), and lies 0.9 Å off the site, and one S atom has moved 1.1 Å towards the defect's site. At a charge of −1, with one unpaired electron and 50% of the atoms' spin on two Mo, it has 4 S at 1.83 to 1.88 Å, where Mo had 6 S at 2.40 Å (of which 2 S are now 3.21 Å away), and lies 0.8 Å off the site, and one S atom has moved 1.0 Å towards the defect's site. At a charge of −2, it has 4 S at 1.83 to 1.89 Å, where Mo had 6 S at 2.40 Å (of which 2 S are now 3.22 Å away), and lies 0.8 Å off the site, and one S atom has moved 0.9 Å towards the defect's site.", "At a charge of 0 the defect can capture an electron from the conduction-band bottom, which frees 0.94 eV. The atoms then move, by 1.2 amu^½ Å in mass-weighted distance, and give 0.07 eV to phonons, so the emission peaks at 0.87 eV. They relax too little within the cell for the phonons' energy to be told from noise, but by a classical estimate the band is 0.14 eV wide at half its height at 300 K. As it came, that energy is 36 meV, for a Huang–Rhys factor of 1.8, which is only for information. The two states' parabolas cross 2.9 eV up, which is the classical barrier to capture without light. Any error in HSE06's gap passes into these energies. With so little relaxation the barrier can't be told from noise either. In our tests of an earlier version of this method in GaN, emission peaks were 0.15 to 0.9 eV too low, or 4 to 26% of its gap.", "Each layer's mean position in its plane was held, since in a supercell one defect can make whole layers slide, as it couldn't in a large crystal. The spin isn't settled, since in the first supercell, with two unpaired electrons the charge of 0 lies only about 0.12 eV higher than with none.", "At a charge of +2, where it isn't stable, the last carriers may be the band's own, which only so small a cell holds near the defect.", "The chemical potentials rest on energies at 0 K in r²SCAN+rVV10, by our DFT code, of the elements, the host and any competing phases, each relaxed within its symmetry and searched for lower magnetic states in small cells. Those phases were picked from lists of known and predicted crystals by earlier calculations and learned potentials' estimates, so one may have been missed. Unmeasured cells that seem to be only the host with a little of the guest weren't counted."], "on HSE06": ["Our DFT code then relaxed the perfect cell and seven of the defect's structures in HSE06, on the same lattice but without dispersion forces. The perfect cell's atoms moved by up to 0.02 Å, which gained 0.14 eV, and the defect's structures were given the same moves beforehand. The valence-band top and the gap of 1.35 eV are HSE06's by our DFT code for the crystal's own cell, whose atoms were relaxed likewise, but on a k-mesh and with its symmetry kept. That narrowed the gap by 0.13 eV.", "At each structure's end our DFT code searched for a lower electronic state, with the net spin free. The atoms were held in that search, so it can miss a state that is lower only once they have moved. At a charge of +2 it found a state 0.17 eV lower, with a net moment of 0.0 μB, which isn't counted, since a carrier is in a band or a wide orbital there, which gains too much by exchange with itself in so small a cell.", "With r²SCAN+rVV10, VASP also relaxed the states that are stable or nearly so in a larger supercell, of 114 atoms whose images lie 13.8 Å apart, and corrected them likewise. That changed their energies by −0.05 eV at +1, −0.05 eV at 0, −0.05 eV at −1, −0.04 eV at −2 and −0.08 eV at −3. In that cell they and the perfect crystal were last relaxed with four k-points in place of one, which by itself changed their energies by up to 0.01 eV. But at +1 the run with four can't be used, as it didn't finish, moved the far atoms too or brought one of the defect's levels into a band. So the energy there is less sure, and takes that change from the nearest charge that has its own. HSE06 wasn't run in that cell, and its energies at those charges are given the same changes. Any other charge takes the change of the nearest one that was repeated, or of that one's earlier structure where the larger cell chose another.", "As the Fermi level rises through the gap, the defect's charge goes from 0 to −1, then −2. (0/−1) lies 0.36 eV above the valence-band top and 0.99 eV below the conduction-band bottom. (−1/−2) lies 0.87 eV above the valence-band top and 0.48 eV below the conduction-band bottom. No positive state was found to be stable in the gap (though the crossing (+1/0) lies only 0.23 eV inside the valence band).", "Counting from the valence-band top, the study from r²SCAN+rVV10's energies, in HSE06's gap of 1.48 eV on r²SCAN's structure, has (0/−1) at 0.54 eV; (−1/−2) at 1.03 eV.", "At a charge of 0, it has 4 S at 1.83 to 1.85 Å, where Mo had 6 S at 2.39 Å (of which 2 S are now 3.17 Å away), and lies 0.9 Å off the site, and one S atom has moved 1.1 Å towards the defect's site. At a charge of −1, with one unpaired electron and 61% of the atoms' spin on two Mo and two S, it has 4 S at 1.82 to 1.86 Å, where Mo had 6 S at 2.39 Å (of which 2 S are now 3.19 Å away), and lies 0.8 Å off the site, and one S atom has moved 1.0 Å towards the defect's site. At a charge of −2, it has 4 S at 1.82 to 1.87 Å, where Mo had 6 S at 2.39 Å (of which 2 S are now 3.21 Å away), and lies 0.8 Å off the site, and one S atom has moved 0.9 Å towards the defect's site.", "The defect's own relaxation in HSE06 gained 0.01 eV at +2, 0.01 eV at +1, 0.01 eV at 0, 0.01 eV at −1, 0.01 eV at −2 and 0.01 eV at −3.", "At a charge of −2 the defect can capture a hole from the valence-band top, which frees 0.87 eV. The atoms then move, by 1.1 amu^½ Å in mass-weighted distance, and give 0.08 eV to phonons, so the emission peaks at 0.78 eV. By the forces that set off that motion, the phonons' mean energy is 32 meV, and so the Huang–Rhys factor is 2.6. That makes the band 0.12 eV wide at half its height in the cold, and 0.16 eV at 300 K. The two states' parabolas cross 1.8 eV up, which is the classical barrier to capture without light. Any error in HSE06's gap passes into these energies. Stiff modes rule the phonons' mean energy, so the Huang–Rhys factor is a lower bound. This hybrid's light, as it's calculated here, wasn't checked against measurement.", "Each layer's mean position in its plane was held, since in a supercell one defect can make whole layers slide, as it couldn't in a large crystal."], "on DD-RSH-CAM": ["Our DFT code then relaxed the perfect cell and seven of the defect's structures in DD-RSH-CAM, on the same lattice but without dispersion forces. The perfect cell's atoms moved by up to 0.02 Å, which gained 0.14 eV, and the defect's structures were given the same moves beforehand. The valence-band top and the gap of 1.38 eV are DD-RSH-CAM's by our DFT code for the crystal's own cell, whose atoms were relaxed likewise, but on a k-mesh and with its symmetry kept. That narrowed the gap by 0.11 eV. DD-RSH-CAM's share of exact exchange falls from 100% at short range to 8% at long range, which is the inverse of the crystal's electronic permittivity, and is half way between at 0.3 Å. Where a band edge is made of d levels whose shell isn't full, DD-RSH-CAM's gap can be far too wide: by 1 to 3 eV in the monoxides from MnO to NiO (Liu et al., 2020, J. Phys.: Condens. Matter 32, 015502). In our tests it is 0.7 eV too wide in TiO₂, whose shell is empty, and in LiCoO₂, whose cobalt has no moment, it is 6.5 eV where HSE06 gives 4.2.", "At each structure's end our DFT code searched for a lower electronic state, with the net spin free. The atoms were held in that search, so it can miss a state that is lower only once they have moved. At a charge of +2 it found a state 0.14 eV lower, with a net moment of 0.0 μB, which isn't counted, since a carrier is in a band or a wide orbital there, which gains too much by exchange with itself in so small a cell.", "With r²SCAN+rVV10, VASP also relaxed the states that are stable or nearly so in a larger supercell, of 114 atoms whose images lie 13.8 Å apart, and corrected them likewise. That changed their energies by −0.05 eV at +1, −0.05 eV at 0, −0.05 eV at −1, −0.04 eV at −2 and −0.08 eV at −3. In that cell they and the perfect crystal were last relaxed with four k-points in place of one, which by itself changed their energies by up to 0.01 eV. But at +1 the run with four can't be used, as it didn't finish, moved the far atoms too or brought one of the defect's levels into a band. So the energy there is less sure, and takes that change from the nearest charge that has its own. DD-RSH-CAM wasn't run in that cell, and its energies at those charges are given the same changes. Any other charge takes the change of the nearest one that was repeated, or of that one's earlier structure where the larger cell chose another.", "As the Fermi level rises through the gap, the defect's charge goes from 0 to −1, then −2. (0/−1) lies 0.38 eV above the valence-band top and 1.00 eV below the conduction-band bottom. (−1/−2) lies 0.88 eV above the valence-band top and 0.49 eV below the conduction-band bottom. No positive state was found to be stable in the gap (though the crossing (+1/0) lies only 0.17 eV inside the valence band).", "Counting from the valence-band top, the study from r²SCAN+rVV10's energies, in HSE06's gap of 1.5 eV, has (0/−1) at 0.54 eV; (−1/−2) at 1.03 eV. That puts (0/−1) 0.94 eV and (−1/−2) 0.45 eV below HSE06's conduction-band bottom.", "At a charge of 0, it has 4 S at 1.83 to 1.85 Å, where Mo had 6 S at 2.39 Å (of which 2 S are now 3.17 Å away), and lies 0.9 Å off the site, and one S atom has moved 1.1 Å towards the defect's site. At a charge of −1, with one unpaired electron and 50% of the atoms' spin on three Mo, it has 4 S at 1.82 to 1.86 Å, where Mo had 6 S at 2.39 Å (of which 2 S are now 3.19 Å away), and lies 0.8 Å off the site, and one S atom has moved 1.0 Å towards the defect's site. At a charge of −2, it has 4 S at 1.82 to 1.87 Å, where Mo had 6 S at 2.39 Å (of which 2 S are now 3.21 Å away), and lies 0.8 Å off the site, and one S atom has moved 0.9 Å towards the defect's site.", "The defect's own relaxation in DD-RSH-CAM gained 0.01 eV at +2, 0.01 eV at +1, 0.01 eV at 0, 0.01 eV at −1, 0.01 eV at −2 and 0.01 eV at −3.", "At a charge of −2 the defect can capture a hole from the valence-band top, which frees 0.88 eV. The atoms then move, by 1.1 amu^½ Å in mass-weighted distance, and give 0.08 eV to phonons, so the emission peaks at 0.81 eV. They relax too little within the cell for the phonons' energy to be told from noise, but by a classical estimate the band is 0.15 eV wide at half its height at 300 K. As it came, that energy is 31 meV, for a Huang–Rhys factor of 2.5, which is only for information. The two states' parabolas cross 2.1 eV up, which is the classical barrier to capture without light. Any error in DD-RSH-CAM's gap passes into these energies. With so little relaxation the barrier can't be told from noise either. This hybrid's light, as it's calculated here, wasn't checked against measurement.", "Each layer's mean position in its plane was held, since in a supercell one defect can make whole layers slide, as it couldn't in a large crystal."]}, "run_times": ["HSE06 single point, with a search for lower states, in our DFT code (54 atoms): 248 s on 8 vCPUs (AMD EPYC).", "HSE06 relaxation, with a search for lower states, in our DFT code, 4 runs (54 atoms): 422 to 3,807 s each on 8 vCPUs (AMD EPYC, Intel Xeon).", "HSE06 band edges of the host in our DFT code, 2 runs (6 atoms): 7 to 14 s each on 16 vCPUs (AMD EPYC, Intel Xeon).", "HSE06 relaxation of the host's own cell in our DFT code (6 atoms): 13 s on 8 vCPUs (AMD EPYC).", "HSE06 relaxation, with a search for lower states, in our DFT code, 4 runs (54 atoms): 15 to 31 s each on one H200.", "DD-RSH-CAM single point, with a search for lower states, in our DFT code (54 atoms): 315 s on 8 vCPUs (AMD EPYC).", "DD-RSH-CAM relaxation, with a search for lower states, in our DFT code, 4 runs (54 atoms): 523 to 4,082 s each on 8 vCPUs (AMD EPYC, Intel Xeon).", "DD-RSH-CAM band edges of the host in our DFT code, 2 runs (6 atoms): 8 to 22 s each on 16 vCPUs (AMD EPYC, Intel Xeon).", "DD-RSH-CAM relaxation of the host's own cell in our DFT code (6 atoms): 11 s on 8 vCPUs (AMD EPYC).", "DD-RSH-CAM relaxation, with a search for lower states, in our DFT code, 4 runs (54 atoms): 25 to 39 s each on one H200.", "HSE06 single point, with a search for lower states, in our DFT code (54 atoms): 16 s on one H200.", "DD-RSH-CAM single point, with a search for lower states, in our DFT code (54 atoms): 25 s on one H200.", "HSE06 single point of a reference in our DFT code, 2 runs (1 to 4 atoms): 16 to 22 s each on 8 vCPUs (AMD EPYC).", "r²SCAN+rVV10 single point, with a search for lower states, in our DFT code, 4 runs (54 atoms): 56 to 148 s each on 8 vCPUs (AMD EPYC, Intel Xeon).", "r²SCAN+rVV10 single point of a reference in our DFT code, 2 runs (1 to 4 atoms): 4 to 10 s each on 8 vCPUs (AMD EPYC, Intel Xeon).", "G₀W₀ of the host in our DFT code (6 atoms): 5 s on 32 vCPUs (AMD EPYC).", "G₀W₀ of a doped supercell in our DFT code, 2 runs (54 atoms): 79 to 95 s each on 16 vCPUs (Intel Xeon)."]}